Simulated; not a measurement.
{"formula": "Sc2VRu5Si2", "space_group": "P4/mbm", "property": "plasma frequency and Fermi velocity", "method": {"name": "r²SCAN", "program": "The DFT code and BoltzTraP2 26.3.1", "known_error": "In our tests on 28 metals, its plasma frequencies missed the measured ones by 13% in the median and were mostly too high, most of all in the magnets Fe and FeSn, at 1.7 and 2.6 times the measured."}, "notes": ["BoltzTraP2 interpolated the bands from 200 irreducible k-points. The sums over the Fermi surface are at 300 K, without spin–orbit coupling. The plasma frequency is Drude's, unscreened. All electrons are taken to have one mean free path λ, which isn't calculated. Correlations that make electrons heavier are left out."], "values": {"plasma_frequency_eV": 2.33, "rms_fermi_velocity_1e5_m_per_s": 2.54, "resistivity_times_mean_free_path_1e-16_ohm_m2": 26.1, "lowest_plasma_frequency_eV": 1.72, "highest_plasma_frequency_eV": 3.22, "resistivity_times_mean_free_path_along_best_axis_1e-16_ohm_m2": 14.2, "resistivity_times_mean_free_path_along_worst_axis_1e-16_ohm_m2": 45.0}, "structure": {"cell": {"a": 9.691, "c": 3.128}, "sites": [["Sc", "4g", 0.1717, 0.6717, 0], ["V", "2a", 0, 0, 0], ["Ru", "2c", 0, 0.5, 0.5], ["Ru", "8j", 0.0677, 0.2017, 0.5], ["Si", "4g", 0.3706, 0.8706, 0]], "relaxed_in": "r²SCAN", "starting_structure": "a calculated one from the Alexandria database"}, "ground_state": {"method": "r²SCAN", "program": "dft", "energy_above_hull_meV_per_atom": 0, "magnetic_order": "none"}, "notes_on_the_results": {"notes": ["The plasma frequency is 1.72 eV in the ab plane and 3.22 along c, with a root mean square of 2.33. On their own k-mesh, these sums have 0.47 states per eV and atom at the Fermi level.", "The resistivity times λ is 45.0 × 10⁻¹⁶ Ω m² in the ab plane and 14.2 along c, with a harmonic mean of 26.1."]}, "run_times": {"this_property": ["r²SCAN single point with band energies, 5 runs (20 atoms, 144 k-points): from 14 s (bands at 42 k-points) to 61 s (bands at 320 k-points) on 16 vCPUs (AMD EPYC), summing to 3.0 min.", "BoltzTraP2, band interpolation and Boltzmann transport, 3 runs (20 atoms, 10 bands): from 4 s (42 irreducible k-points) to 5 s (200 irreducible k-points) on 4 vCPUs (AMD EPYC), summing to 13 s.", "Together these used 49 vCPU-minutes."]}}